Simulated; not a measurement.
{"material": "PbTiO₃/YGa₀.₅In₀.₅O₃ on SrTiO₃(001)", "family": "junctions of perovskite oxides", "design": {"substrate": "SrTiO3", "face": "001", "first": "PbTiO3", "second": "YGa0.5In0.5O3"}, "junction": "PbTiO₃/YGa₀.₅In₀.₅O₃ on SrTiO₃(001)", "structure": "perovskite", "substrate": "SrTiO₃", "face": "(001)", "method": {"program": "dft", "version": "0.2.0 for most permittivities and relaxations of superlattices", "settings": "PAW at 520 eV. Each layer is relaxed in r²SCAN as a strained bulk crystal. Its band edges are those of a dielectric-dependent hybrid, which is PBE0 with its share of exact exchange set once to the inverse of the layer's electronic permittivity in r²SCAN. r²SCAN adds the shifts from a finer k-mesh and from spin–orbit coupling. The potentials at the atoms of an r²SCAN superlattice line up the two layers, whose middles are held while the interfaces relax, and the barriers are the mean of its two interfaces'."}, "check_against_measurements": {"summary": "The barrier for holes was compared with five measured junctions (Schafranek et al., 2011; Treske et al., 2015; Baniecki et al., 2017; Kim et al., 2019; Hoffmann et al., 2026), which are too few for a verdict. Two of the five are photoemission values that their authors think 0.3 and 0.4 eV too small, and two more junctions were left out since laboratories disagree. Its mean error was 0.58 eV in a value, more than the measured values' mean size of 0.34 eV, and 0.43 eV in a change between two junctions, which beats predicting no change (0.73 eV) only through one of the five. Two barriers calculated as 1.1 eV were measured as 0.16 and 0.30 eV, and one calculated as −0.54 eV as 0.15 eV. HSE06, which hadn't been chosen beforehand, did better on the same five, with 0.37 eV in a value and 0.16 eV in a change. The barrier for electrons did worse than predicting no change, with a mean error of 1.2 eV on six junctions, whose values were derived from valence offsets and gaps, or from tunnelling fits that their authors call underestimates (Kim et al., 2017 and 2019; Cho et al., 2021). Alloys and the gaps are unchecked.", "properties": {"barrier for holes": {"bar": "missed, with too few cases, an error in a change of 0.43 eV, against a bar of 0.35 and 0.73 for predicting no change, and an error in a value of 0.58 eV, against a bar of 0.17", "least_change_taken_as_resolved": "0.75 eV"}}, "failed": {"barrier for electrons": "an error in a change of 0.83 eV, against a bar of 0.13 and 0.27 for predicting no change"}}, "warnings": "An alloy is one small ordered cell, the interfaces are undoped, and the atoms don't vibrate. Whether a layer could be grown, or would relax its strain, separate or take another structure, is untested. Each bulk layer keeps a centre of inversion, so a ferroelectric is calculated unpolarised. The superlattice's free planes can polarise. In five junctions with a titanate, barring their moves in the plane changed the r²SCAN line-up by up to 0.05 eV. Relaxed in the DFT code's r²SCAN, eleven alloys' lattice constants lay from 0.1% below to 0.8% above the interpolated ones, so an alloy's strains can be out by that much. Two B cations in equal amounts are in rock-salt order, whose gap may be far from a random alloy's. The layers share an AO plane at one interface and a BO₂ plane at the other, and the barriers are the mean of the two. Those planes leave no charge even where the cations' valences differ, so any electron gas is left out.", "definitions": "The barrier for electrons is the second layer's conduction edge less the first's, and that for holes is the first's valence edge less the second's. Of the four methods, the last is the result, and the only one that the check against measurements speaks of. The substrate only sets the lattice in the plane. Strain is positive under tension, against a lattice that in an alloy is interpolated linearly between calculated ones.", "barriers_from_the_first_layer_into_the_second_eV": {"r²SCAN": {"electrons": 1.76, "holes": 0.459}, "HSE06": {"electrons": 1.533, "holes": 0.778}, "dielectric-dependent hybrid": {"electrons": 1.871, "holes": 1.222}, "that hybrid with spin–orbit coupling": {"electrons": 1.91, "holes": 1.216}}, "calculated_alignment": "straddling (type I)", "layers": [{"material": "PbTiO₃", "is_an_ordered_model_of_an_alloy": false, "strains_along_the_cell_vectors_in_the_plane_percent": [-0.72, -0.72], "principal_strains_in_the_plane_percent": [-0.72, -0.72], "strain_along_the_growth_percent": 0.75, "mean_bonds_A": {"Ti–O": 1.966}, "mean_B_O_B_angles_degrees": {"in the plane": 171.3, "across the plane": 179.8}, "electronic_permittivity_r2scan": 7.59, "share_of_exact_exchange": 0.132, "orbitals_of_the_edges_r2scan": {"valence": {"O 2p": 0.729, "Pb 6s": 0.269}, "conduction": {"Ti 3d": 0.999}}, "gap_eV": {"r²SCAN": 1.809, "HSE06": 2.621, "dielectric-dependent hybrid": 2.442, "that hybrid with spin–orbit coupling": 2.41}, "structure_before_relaxing_A": {"symbols": ["O", "O", "O", "O", "O", "O", "O", "O", "O", "O", "O", "O", "Ti", "Ti", "Ti", "Ti", "Pb", "Pb", "Pb", "Pb"], "cell": [[5.524, 0.0, 0.0], [0.0, 5.524, 0.0], [0.0, 0.0, 7.903139]], "positions": [[1.2429, 1.5191, -0.197571], [4.0049, 1.2429, 0.197571], [1.5191, 4.2811, -0.197571], [4.2811, 4.0049, 0.197571], [0.276211, 0.0, 1.975785], [2.485789, 2.762, 1.975785], [1.5191, 1.2429, 4.14914], [4.2811, 1.5191, 3.753999], [1.2429, 4.0049, 4.14914], [4.0049, 4.2811, 3.753999], [-0.276211, 0.0, 5.927354], [3.038211, 2.762, 5.927354], [0.0, 0.0, 0.0], [2.762, 2.762, 0.0], [0.0, 0.0, 3.951569], [2.762, 2.762, 3.951569], [2.762, 0.0, 1.975785], [0.0, 2.762, 1.975785], [2.762, 0.0, 5.927354], [0.0, 2.762, 5.927354]]}, "structure_after_relaxing_A": {"symbols": ["O", "O", "O", "O", "O", "O", "O", "O", "O", "O", "O", "O", "Ti", "Ti", "Ti", "Ti", "Pb", "Pb", "Pb", "Pb"], "cell": [[5.524, 0.0, 0.0], [0.0, 5.524, 0.0], [0.0, -0.000672, 7.927784]], "positions": [[1.275947, 1.485381, 7.925175], [4.037947, 1.275946, 0.002609], [1.486053, 4.247381, 7.925175], [4.248053, 4.037946, 0.002609], [0.004009, -0.000168, 1.981946], [2.757991, 2.761832, 1.981946], [1.486053, 1.27561, 3.966501], [4.248053, 1.485717, 3.961283], [1.275947, 4.03761, 3.966501], [4.037947, 4.247717, 3.961283], [5.519991, -0.000504, 5.945838], [2.766009, 2.761496, 5.945838], [-0.0, -0.0, -0.0], [2.762, 2.762, -0.0], [0.0, -0.000336, 3.963892], [2.762, 2.761664, 3.963892], [2.761705, -0.000168, 1.981946], [0.000295, 2.761832, 1.981946], [2.762295, -0.000504, 5.945838], [-0.000295, 2.761496, 5.945838]]}}, {"material": "YGa₀.₅In₀.₅O₃", "is_an_ordered_model_of_an_alloy": true, "strains_along_the_cell_vectors_in_the_plane_percent": [-0.02, -0.02], "principal_strains_in_the_plane_percent": [-0.02, -0.02], "strain_along_the_growth_percent": 0.38, "mean_bonds_A": {"In–O": 2.156, "Ga–O": 1.996}, "mean_B_O_B_angles_degrees": {"in the plane": 142.2, "across the plane": 138.1}, "electronic_permittivity_r2scan": 4.23, "share_of_exact_exchange": 0.237, "orbitals_of_the_edges_r2scan": {"valence": {"O 2p": 0.953, "In 4d": 0.028, "Ga 3d": 0.017}, "conduction": {"O 2s": 0.282, "O 2p": 0.134, "In 5s": 0.229, "Ga 4s": 0.132, "Y 4s": 0.011, "Y 5s": 0.21}}, "gap_eV": {"r²SCAN": 4.027, "HSE06": 4.932, "dielectric-dependent hybrid": 5.535, "that hybrid with spin–orbit coupling": 5.535}, "structure_before_relaxing_A": {"symbols": ["O", "O", "O", "O", "O", "O", "O", "O", "O", "O", "O", "O", "In", "Ga", "Ga", "In", "Y", "Y", "Y", "Y"], "cell": [[5.524, 0.0, 0.0], [0.0, 5.524, 0.0], [0.0, 0.0, 7.813849]], "positions": [[1.2429, 1.5191, -0.195359], [4.0049, 1.2429, 0.195359], [1.5191, 4.2811, -0.195359], [4.2811, 4.0049, 0.195359], [0.276181, 0.0, 1.953462], [2.485819, 2.762, 1.953462], [1.2429, 1.5191, 4.102284], [4.0049, 1.2429, 3.711565], [1.5191, 4.2811, 4.102284], [4.2811, 4.0049, 3.711565], [-0.276181, 0.0, 5.860386], [3.038181, 2.762, 5.860386], [0.0, 0.0, 0.0], [2.762, 2.762, 0.0], [0.0, 0.0, 3.906924], [2.762, 2.762, 3.906924], [2.762, 0.0, 1.953462], [0.0, 2.762, 1.953462], [2.762, 0.0, 5.860386], [0.0, 2.762, 5.860386]]}, "structure_after_relaxing_A": {"symbols": ["O", "O", "O", "O", "O", "O", "O", "O", "O", "O", "O", "O", "In", "Ga", "Ga", "In", "Y", "Y", "Y", "Y"], "cell": [[5.524, 0.0, 0.0], [0.0, 5.524, 0.0], [-0.114818, 0.0, 7.842722]], "positions": [[1.044895, 1.727216, 7.323203], [3.755866, 1.126448, 0.505058], [1.653316, 4.397552, 7.337664], [4.364287, 3.796784, 0.519519], [0.666121, 0.278073, 2.04226], [2.038471, 3.040073, 1.879102], [0.936457, 1.635552, 4.426419], [3.864304, 1.034784, 3.401842], [1.544878, 4.489216, 4.44088], [4.472725, 3.888448, 3.416303], [4.743062, -0.278073, 5.800463], [3.370712, 2.483927, 5.963621], [-0.0, 0.0, -0.0], [2.762, 2.762, -0.0], [-0.057409, 0.0, 3.921361], [2.704591, 2.762, 3.921361], [2.830737, -0.330556, 1.934163], [-0.126145, 2.431444, 1.987198], [2.578446, 0.330556, 5.90856], [0.011328, 3.092556, 5.855524]]}}], "superlattice": {"thicknesses_A": {"PbTiO₃": 21.8, "YGa₀.₅In₀.₅O₃": 25.5}, "atoms_held": [1, 3, 6, 8, 11, 14, 17, 20, 23, 26, 29, 31, 34, 36, 39, 42, 45, 48, 51, 53, 56, 59, 63, 66, 70, 73, 76, 79, 82, 85, 89, 92, 95, 98, 102, 105, 108, 111, 115, 118], "structure_before_relaxing_A": {"symbols": ["O", "O", "O", "O", "O", "O", "O", "O", "O", "O", "O", "O", "O", "O", "O", "O", "O", "O", "O", "O", "O", "O", "O", "O", "O", "O", "O", "O", "O", "O", "O", "O", "O", "Ti", "Ti", "Ti", "Ti", "Ti", "Ti", "Ti", "Ti", "Ti", "Ti", "Ti", "Pb", "Pb", "Pb", "Pb", "Pb", "Pb", "Pb", "Pb", "Pb", "Pb", "Pb", "O", "O", "O", "O", "O", "O", "O", "O", "O", "O", "O", "O", "O", "O", "O", "O", "O", "O", "O", "O", "O", "O", "O", "O", "O", "O", "O", "O", "O", "O", "O", "O", "O", "O", "O", "O", "O", "O", "O", "In", "In", "In", "Ga", "Ga", "Ga", "Ga", "Ga", "Ga", "Ga", "In", "In", "In", "Y", "Y", "Y", "Y", "Y", "Y", "Y", "Y", "Y", "Y", "Y", "Y", "Y"], "cell": [[5.524, 0.0, 0.0], [0.0, 5.524, 0.0], [-0.373158, -0.001848, 47.290252]], "positions": [[0.902789, 1.484205, 47.287644], [1.275947, 1.485381, 7.925175], [1.275947, 1.484709, 15.852959], [4.037947, 1.275274, 7.930393], [4.037947, 1.274602, 15.858177], [1.112895, 4.246205, 47.287644], [1.486053, 4.247381, 7.925175], [1.486053, 4.246709, 15.852959], [4.248053, 4.037274, 7.930393], [4.248053, 4.036602, 15.858177], [0.004009, 5.523832, 1.981946], [0.004009, 5.52316, 9.90973], [0.004009, 5.522488, 17.837514], [2.757991, 2.761832, 1.981946], [2.757991, 2.76116, 9.90973], [2.757991, 2.760488, 17.837514], [1.486053, 1.27561, 3.966501], [1.486053, 1.274938, 11.894285], [1.486053, 1.274266, 19.822069], [4.248053, 1.485717, 3.961283], [4.248053, 1.485045, 11.889067], [4.248053, 1.484373, 19.816851], [1.275947, 4.03761, 3.966501], [1.275947, 4.036938, 11.894285], [1.275947, 4.036266, 19.822069], [4.037947, 4.247717, 3.961283], [4.037947, 4.247045, 11.889067], [4.037947, 4.246373, 19.816851], [-0.004009, 5.523496, 5.945838], [-0.004009, 5.522824, 13.873622], [2.766009, 2.761496, 5.945838], [2.766009, 2.760824, 13.873622], [2.766009, 2.760152, 21.801406], [0.0, 0.0, 0.0], [0.0, 5.523328, 7.927784], [0.0, 5.522656, 15.855568], [2.762, 2.761328, 7.927784], [2.762, 2.760656, 15.855568], [0.0, 5.523664, 3.963892], [0.0, 5.522992, 11.891676], [0.0, 5.52232, 19.81946], [2.762, 2.761664, 3.963892], [2.762, 2.760992, 11.891676], [2.762, 2.76032, 19.81946], [2.761705, 5.523832, 1.981946], [2.761705, 5.52316, 9.90973], [2.761705, 5.522488, 17.837514], [0.000295, 2.761832, 1.981946], [0.000295, 2.76116, 9.90973], [0.000295, 2.760488, 17.837514], [2.762295, 5.523496, 5.945838], [2.762295, 5.522824, 13.873622], [-0.000295, 2.761496, 5.945838], [-0.000295, 2.760824, 13.873622], [-0.000295, 2.760152, 21.801406], [1.131008, 1.725368, 23.242567], [1.01619, 1.725368, 31.085289], [0.901372, 1.725368, 38.928011], [3.727161, 1.1246, 24.267144], [3.612343, 1.1246, 32.109866], [3.497525, 1.1246, 39.952588], [3.755866, 1.126448, 0.505058], [1.739429, 4.395704, 23.257028], [1.624611, 4.395704, 31.09975], [1.509793, 4.395704, 38.942472], [4.335582, 3.794936, 24.281605], [4.220764, 3.794936, 32.124327], [4.105946, 3.794936, 39.967049], [4.364287, 3.796784, 0.519519], [0.637416, 0.276225, 25.804346], [0.522598, 0.276225, 33.647068], [0.40778, 0.276225, 41.48979], [2.009766, 3.038225, 25.641188], [1.894948, 3.038225, 33.48391], [1.78013, 3.038225, 41.326632], [0.907752, 1.633704, 28.188505], [0.792934, 1.633704, 36.031227], [0.678116, 1.633704, 43.873949], [3.835599, 1.032936, 27.163928], [3.720781, 1.032936, 35.00665], [3.605963, 1.032936, 42.849372], [1.516173, 4.487368, 28.202966], [1.401355, 4.487368, 36.045688], [1.286537, 4.487368, 43.88841], [4.44402, 3.8866, 27.178389], [4.329202, 3.8866, 35.021111], [4.214384, 3.8866, 42.863833], [4.829175, 5.244079, 21.719827], [4.714357, 5.244079, 29.562549], [4.599539, 5.244079, 37.405271], [4.484721, 5.244079, 45.247993], [3.342007, 2.482079, 29.725707], [3.227189, 2.482079, 37.568429], [3.112371, 2.482079, 45.411151], [-0.028705, 5.522152, 23.762086], [-0.143523, 5.522152, 31.604808], [-0.258341, 5.522152, 39.44753], [2.733295, 2.760152, 23.762086], [2.618477, 2.760152, 31.604808], [2.503659, 2.760152, 39.44753], [2.762, 2.762, -0.0], [-0.086114, 5.522152, 27.683447], [-0.200932, 5.522152, 35.526169], [-0.31575, 5.522152, 43.368891], [2.675886, 2.760152, 27.683447], [2.561068, 2.760152, 35.526169], [2.44625, 2.760152, 43.368891], [2.802032, 5.191596, 25.696249], [2.687214, 5.191596, 33.538971], [2.572396, 5.191596, 41.381693], [-0.15485, 2.429596, 25.749284], [5.254332, 2.429596, 33.592006], [5.139514, 2.429596, 41.434728], [2.664559, 0.328708, 21.827924], [2.549741, 0.328708, 29.670646], [2.434923, 0.328708, 37.513368], [2.320105, 0.328708, 45.35609], [-0.017377, 3.090708, 29.61761], [-0.132195, 3.090708, 37.460332], [-0.247013, 3.090708, 45.303054]]}, "structure_after_relaxing_A": {"symbols": ["O", "O", "O", "O", "O", "O", "O", "O", "O", "O", "O", "O", "O", "O", "O", "O", "O", "O", "O", "O", "O", "O", "O", "O", "O", "O", "O", "O", "O", "O", "O", "O", "O", "Ti", "Ti", "Ti", "Ti", "Ti", "Ti", "Ti", "Ti", "Ti", "Ti", "Ti", "Pb", "Pb", "Pb", "Pb", "Pb", "Pb", "Pb", "Pb", "Pb", "Pb", "Pb", "O", "O", "O", "O", "O", "O", "O", "O", "O", "O", "O", "O", "O", "O", "O", "O", "O", "O", "O", "O", "O", "O", "O", "O", "O", "O", "O", "O", "O", "O", "O", "O", "O", "O", "O", "O", "O", "O", "O", "In", "In", "In", "Ga", "Ga", "Ga", "Ga", "Ga", "Ga", "Ga", "In", "In", "In", "Y", "Y", "Y", "Y", "Y", "Y", "Y", "Y", "Y", "Y", "Y", "Y", "Y"], "cell": [[5.524, 0.0, 0.0], [0.0, 5.524, 0.0], [-0.373158, -0.001848, 47.290252]], "positions": [[0.781814, 1.512709, 46.854135], [1.275947, 1.485381, 7.925175], [1.414927, 1.310045, 15.798784], [4.037947, 1.275274, 7.930393], [4.149148, 1.341826, 15.91599], [1.236051, 4.313901, 46.841445], [1.486053, 4.247381, 7.925175], [1.346252, 4.073078, 15.791043], [4.248053, 4.037274, 7.930393], [4.147537, 4.096727, 15.913411], [0.181777, 5.460679, 1.927301], [0.004009, 5.52316, 9.90973], [0.168926, 5.448329, 17.850995], [2.601812, 2.680142, 1.934523], [2.757991, 2.76116, 9.90973], [2.598418, 2.711321, 17.851578], [1.421544, 1.284529, 4.023069], [1.486053, 1.274938, 11.894285], [1.2816, 1.449755, 20.079879], [4.139258, 1.303511, 3.881012], [4.248053, 1.485045, 11.889067], [3.978131, 1.19453, 19.640555], [1.355151, 4.058529, 4.021531], [1.275947, 4.036938, 11.894285], [1.639026, 4.350639, 20.158977], [4.159826, 4.067809, 3.876129], [4.037947, 4.247045, 11.889067], [4.334692, 3.965351, 19.636118], [-0.052168, 5.460471, 5.935784], [-0.004009, 5.522824, 13.873622], [2.826786, 2.694007, 5.937175], [2.766009, 2.760824, 13.873622], [3.146632, 2.585636, 21.718558], [-0.097936, 0.065192, -0.041035], [0.0, 5.523328, 7.927784], [0.003374, 5.597809, 15.858162], [2.762, 2.761328, 7.927784], [2.735839, 2.838127, 15.87032], [0.007475, 5.604476, 3.953818], [0.0, 5.522992, 11.891676], [-0.072589, 5.640685, 19.847559], [2.740447, 2.845736, 3.914762], [2.762, 2.760992, 11.891676], [2.821067, 2.92309, 19.874589], [2.719768, 5.656327, 2.020384], [2.761705, 5.52316, 9.90973], [2.713603, 5.694939, 17.810859], [-0.002375, 2.893121, 1.989777], [0.000295, 2.76116, 9.90973], [-0.016047, 2.915205, 17.769411], [2.765892, 5.658971, 5.946139], [2.762295, 5.522824, 13.873622], [-0.036084, 2.888497, 5.942437], [-0.000295, 2.760824, 13.873622], [0.077344, 2.883979, 21.806848], [1.314154, 1.587406, 23.318818], [1.01619, 1.725368, 31.085289], [0.906285, 1.722401, 38.922794], [3.875422, 1.168621, 24.217842], [3.612343, 1.1246, 32.109866], [3.500741, 1.142293, 39.977691], [3.890767, 1.065106, 0.132826], [1.921636, 4.459304, 23.33645], [1.624611, 4.395704, 31.09975], [1.502487, 4.397363, 38.942407], [4.381441, 3.787678, 24.295542], [4.220764, 3.794936, 32.124327], [4.089401, 3.812447, 39.99657], [4.483425, 3.851721, 0.111445], [0.682506, 0.249919, 25.837006], [0.522598, 0.276225, 33.647068], [0.404907, 0.29049, 41.505217], [2.0398, 3.038431, 25.649799], [1.894948, 3.038225, 33.48391], [1.754807, 3.050056, 41.330993], [0.920969, 1.630811, 28.187954], [0.792934, 1.633704, 36.031227], [0.65033, 1.64026, 43.912784], [3.860406, 1.039745, 27.13651], [3.720781, 1.032936, 35.00665], [3.595161, 1.035301, 42.875639], [1.510807, 4.467173, 28.240432], [1.401355, 4.487368, 36.045688], [1.270542, 4.492385, 43.920221], [4.456532, 3.886949, 27.171108], [4.329202, 3.8866, 35.021111], [4.195746, 3.899695, 42.916592], [4.985079, 5.52547, 21.715933], [4.712168, 5.244972, 29.562264], [4.599539, 5.244079, 37.405271], [4.572697, 5.320908, 45.316764], [3.349941, 2.47865, 29.726574], [3.227189, 2.482079, 37.568429], [3.007373, 2.520355, 45.379245], [0.075384, 5.438235, 23.792808], [-0.143523, 5.522152, 31.604808], [-0.260212, 5.529908, 39.457182], [2.758777, 2.759571, 23.801759], [2.618477, 2.760152, 31.604808], [2.495201, 2.766491, 39.452394], [2.831203, 2.845089, -0.037781], [-0.068729, 5.509318, 27.689229], [-0.200932, 5.522152, 35.526169], [-0.30652, 5.533136, 43.389014], [2.692996, 2.769007, 27.687359], [2.561068, 2.760152, 35.526169], [2.398236, 2.754832, 43.361616], [2.856642, 5.209533, 25.633793], [2.687214, 5.191596, 33.538971], [2.571351, 5.201037, 41.400871], [-0.128129, 2.396545, 25.775168], [5.254332, 2.429596, 33.592006], [5.108915, 2.439526, 41.470808], [2.713072, 0.339691, 21.767851], [2.550498, 0.327875, 29.673634], [2.434923, 0.328708, 37.513368], [2.30964, 0.305683, 45.41281], [-0.006558, 3.090514, 29.617537], [-0.132195, 3.090708, 37.460332], [-0.287162, 3.098013, 45.378352]]}}, "run_times": ["r²SCAN relaxation of a strained layer in the DFT code, 4 runs (20 atoms): 33 to 100 s each on 16 vCPUs (AMD EPYC, Intel Xeon).", "r²SCAN bands and permittivity of a strained layer in the DFT code, 2 runs (20 atoms): 96 to 157 s each on 16 vCPUs (Intel Xeon).", "r²SCAN, HSE06, dielectric-dependent hybrid and spin–orbit levels of a strained layer in the DFT code, 2 runs (20 atoms): 142 to 238 s each on 16 vCPUs (AMD EPYC, Intel Xeon).", "r²SCAN relaxation of the superlattice (120 atoms): 546 s on 16 vCPUs (Intel Xeon)."]}